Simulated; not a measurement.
{"formula": "HfO2", "space_group": "Pca2_1", "property": "lattice thermal conductivity", "of": {"temperature_K": 300}, "method": {"name": "the phonons' Boltzmann equation with three-phonon, four-phonon and isotope scattering, and wave-like tunnelling between branches, on forces from r²SCAN", "program": "The DFT code, phono3py 4.13 and FourPhonon 1.3, with our own scripts for the force constants", "known_error": "In our test of r²SCAN near 300 K on 44 crystals that are bonded in three dimensions, it lay typically 13% above single crystals' measured values and 50% above polycrystals', and one in ten was off by a factor of 2."}, "notes": ["The conductivity is a mean over directions, for the perfect lattice as it is at 0 K, whether or not that survives to this temperature.", "The force constants were fitted to the forces in 118 randomly displaced supercells, with Born charges found by perturbation theory with r²SCAN.", "The strongest bonds set the cubic forces' share, which says little of a loosely held atom.", "The carriers' medians are weighted by the heat that each mode carries, and that of the free path needn't be the product of the other two. These medians follow whichever modes still carry the heat, so more scattering can raise them.", "Branches are counted from the lowest at each wavevector.", "The phonons' mesh has 729 wavevectors, and a listed mode's share of the heat is that of all its equivalent wavevectors together. The modes nearest Γ also stand for the longer waves that the mesh misses, so their shares, and those of the lowest frequencies, depend on the mesh.", "Tunnelling between branches is in the conductivity, and is left out of the shares of the heat and of the medians. Tunnelling isn't calculated again for any figure in grains, with one isotope or without four-phonon scattering.", "The grains' walls are taken to scatter every phonon.", "Wavevectors q are in the reciprocal axes of the conventional cell.", "The values leave out spin–orbit coupling.", "The remaining notes are on the crystal's structure and ground state.", "The gap in r²SCAN is typically 20 to 30% too narrow, by our tests."], "values": {"conductivity_W_per_m_K": 11, "conductivity_by_axis_W_per_m_K": {"a": 10, "b": 10, "c": 12}, "isotopically_pure_conductivity_W_per_m_K": 11, "conductivity_in_100_nm_grains_W_per_m_K": 6.9, "lattice_thermal_diffusivity_mm2_per_s": 3.9, "isochoric_heat_capacity_MJ_per_m3_K": 2.82, "heat_carriers": {"median_free_path_nm": 45, "median_speed_km_per_s": 3.0, "median_lifetime_ps": 13, "percent_of_heat_capacity_that_carries_half_the_heat": 1.1}, "frequency_below_which_heat_is_carried_cm-1": {"50%": 69, "90%": 227}, "percent_of_heat_by_frequency_cm-1": {"0 to 50": 33, "50 to 100": 33, "100 to 150": 13, "150 to 200": 9, "200 to 250": 2, "250 to 300": 2, "300 to 350": 1, "350 to 400": 2, "over 400": 5}, "percent_of_heat_by_branch": {"1": 21, "2": 27, "3": 20, "4": 1, "5": 2, "6": 3, "7 to 36": 25}, "modes_that_carry_the_most_heat": [{"branch": 3, "at": "q = (0, 1/9, 0)", "equivalent_wavevectors": 2, "frequency_cm-1": 47, "speed_km_per_s": 6.2, "lifetime_ps": 62, "percent_of_heat": 3.6}, {"branch": 3, "at": "q = (0, 0, 1/9)", "equivalent_wavevectors": 2, "frequency_cm-1": 46, "speed_km_per_s": 6.1, "lifetime_ps": 59, "percent_of_heat": 3.3}, {"branch": 2, "at": "q = (0, 1/9, 1/9)", "equivalent_wavevectors": 4, "frequency_cm-1": 36, "speed_km_per_s": 3.3, "lifetime_ps": 110, "percent_of_heat": 2.9}, {"branch": 2, "at": "q = (1/9, 0, 1/9)", "equivalent_wavevectors": 4, "frequency_cm-1": 37, "speed_km_per_s": 3.4, "lifetime_ps": 91, "percent_of_heat": 2.7}, {"branch": 2, "at": "q = (1/9, 1/9, 1/9)", "equivalent_wavevectors": 8, "frequency_cm-1": 43, "speed_km_per_s": 3.2, "lifetime_ps": 51, "percent_of_heat": 2.4}, {"branch": 1, "at": "q = (1/9, 1/9, 1/9)", "equivalent_wavevectors": 8, "frequency_cm-1": 41, "speed_km_per_s": 3.1, "lifetime_ps": 48, "percent_of_heat": 2.0}, {"branch": 2, "at": "q = (1/9, 1/9, 0)", "equivalent_wavevectors": 4, "frequency_cm-1": 34, "speed_km_per_s": 3.1, "lifetime_ps": 81, "percent_of_heat": 2.0}, {"branch": 3, "at": "q = (1/9, 0, 0)", "equivalent_wavevectors": 2, "frequency_cm-1": 43, "speed_km_per_s": 6.0, "lifetime_ps": 33, "percent_of_heat": 1.7}], "heat_capacity_weighted_anharmonic_linewidth_percent_of_frequency": 1.7, "cubic_forces_at_classical_thermal_displacements_percent_of_harmonic": 12, "four_phonon_percent_of_heat_carrying_phonons_scattering": 3, "tunnelling_percent_of_conductivity": 3}, "measured": ["Measured on HfO2 (monoclinic, P21/c): thermal conductivity 1.14 W/(m K).", "Measured on HfO2 (phase not stated): thermal conductivity 1.73 W/(m K) (ceramic).", "Measured on HfO2 (phase not stated): thermal conductivity 1.73 W/(m K) (ceramic, density 9.0 g/cm3).", "Measured on HfO2 (phase not stated): thermal conductivity 1.7 W/(m K).", "Measured on HfO2 (phase not stated): thermal conductivity 1.7 W/(m K) (typical insulator ceramic).", "Measured on HfO2 (monoclinic, P21/c): thermal conductivity 1.67 W/(m K) (311 K).", "Measured on HfO2 (phase not stated): thermal conductivity 1.14 W/(m K) (298 to 698 K).", "Measured on HfO2 (phase not stated): thermal conductivity 1.7 W/(m K) (298 K, typical insulator ceramic, specific gravity 9.0)."], "structure": {"cell": {"a": 5.247, "b": 5.03, "c": 5.059}, "sites": [["Hf", "4a", 0.0325, 0.233, 0], ["O", "4a", 0.133, 0.43, 0.3604], ["O", "4a", 0.2321, 0.9612, 0.7499]], "relaxed_in": "r²SCAN", "starting_structure": "a calculated one from the Materials Project"}, "ground_state": {"method": "r²SCAN", "program": "dft", "energy_above_hull_meV_per_atom": 20, "magnetic_order": "none"}, "notes_on_the_results": {"notes": ["The conductivity would be 3% higher without four-phonon scattering, and unchanged in the relaxation-time approximation.", "Our own correction for the longest sound waves, which phono3py's mesh samples poorly, gives 13% of the conductivity.", "A separate calculation of its harmonic spectrum, by frozen waves, found no imaginary mode at its own wavevectors.", "The remaining notes are on the crystal's structure and ground state.", "The crystal lies 20 meV per atom above another structure of this formula, a measured one (COD 1528988) in space group P2_1/c."]}, "run_times": {"this_property": ["Drawing of randomly displaced supercells: 2 s on 4 vCPUs (Intel Xeon).", "r²SCAN single point, 52 runs: from 17 s (60 atoms, 2×2×2 k-mesh) to 47 s (60 atoms, 12 k-points) on 16 vCPUs, summing to 22 min.", "r²SCAN single point, 70 runs: from 16 s (36 atoms, 2×2×2 k-mesh) to 1.9 min (60 atoms, 6 k-points) on 4 vCPUs, summing to 48 min.", "r²SCAN DFPT permittivity and Born charges with their ground state (12 atoms, 96 k-points): 69 s on 16 vCPUs (AMD EPYC).", "phono3py and FourPhonon, phonon Boltzmann transport with three-phonon scattering and randomly sampled four-phonon processes, after a fit of force constants to given forces (12 atoms, 729 three-phonon q-points): 3.8 min on 16 vCPUs (AMD EPYC).", "Together these used 10 vCPU-hours."]}}